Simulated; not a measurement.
{"formula": "Zr5Fe4Au", "space_group": "P4/mmm", "property": "plasma frequency and Fermi velocity", "method": {"name": "r²SCAN", "program": "The DFT code and BoltzTraP2 26.3.1", "known_error": "In our tests on 28 metals, its plasma frequencies missed the measured ones by 13% in the median and were mostly too high, most of all in the magnets Fe and FeSn, at 1.7 and 2.6 times the measured."}, "notes": ["BoltzTraP2 interpolated the bands from 2958 irreducible k-points. The sums over the Fermi surface are at 300 K, without spin–orbit coupling. The plasma frequency is Drude's, unscreened. All electrons are taken to have one mean free path λ, which isn't calculated. Correlations that make electrons heavier are left out.", "These are the figures of the magnetic order that is given, and can change much with that order.", "The remaining notes are on the crystal's structure and ground state.", "r²SCAN puts the magnetic metals Cr, Fe and Co too low in energy beside many of their compounds, so one that has been made can seem unstable, most of all where that element is among its competing phases.", "r²SCAN can give a metal moments that are too large, or that the real one lacks, and can choose the wrong order."], "values": {"plasma_frequency_eV": 3.62, "rms_fermi_velocity_1e5_m_per_s": 3.41, "resistivity_times_mean_free_path_1e-16_ohm_m2": 14.6, "lowest_plasma_frequency_eV": 1.94, "highest_plasma_frequency_eV": 4.21, "resistivity_times_mean_free_path_along_best_axis_1e-16_ohm_m2": 10.8, "resistivity_times_mean_free_path_along_worst_axis_1e-16_ohm_m2": 51.1}, "structure": {"cell": {"a": 3.238, "c": 16.561}, "sites": [["Zr", "1a", 0, 0, 0], ["Zr", "2g", 0, 0, 0.1935], ["Zr", "2g", 0, 0, 0.3847], ["Fe", "2h", 0.5, 0.5, 0.0963], ["Fe", "2h", 0.5, 0.5, 0.2929], ["Au", "1d", 0.5, 0.5, 0.5]], "relaxed_in": "r²SCAN", "starting_structure": "a guess, made by putting other elements into a known structure and scaling its cell"}, "ground_state": {"method": "r²SCAN", "program": "dft", "energy_above_hull_meV_per_atom": 125, "magnetic_order": "antiferromagnetic"}, "notes_on_the_results": {"notes": ["The plasma frequency is 4.21 eV in the ab plane and 1.94 along c, with a root mean square of 3.62. On their own k-mesh, these sums have 0.75 states per eV and atom at the Fermi level.", "The resistivity times λ is 10.8 × 10⁻¹⁶ Ω m² in the ab plane and 51.1 along c, with a harmonic mean of 14.6."]}, "run_times": {"this_property": ["r²SCAN single point with band energies, 23 runs (20 atoms, 242 k-points, spin-polarised): from 53 s (bands at 36 k-points) to 3.0 min (bands at 329 k-points) on 16 vCPUs (AMD EPYC), summing to 47 min.", "BoltzTraP2, band interpolation and Boltzmann transport, 6 runs (20 atoms, 38 bands): from 5 s (36 irreducible k-points) to 88 s (2,958 irreducible k-points) on 4 vCPUs (Intel Xeon), summing to 2.2 min.", "Together these used 13 vCPU-hours."]}}